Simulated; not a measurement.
{"formula": "C13H10Cl5NO", "space_group": "P-1", "property": "effective masses", "method": {"name": "r²SCAN+rVV10 without spin–orbit coupling or phonons, as the bare bands' conductivity masses, averaged over each edge's carriers at 300 K", "program": "The DFT code and BoltzTraP2 26.3.1"}, "notes": ["A carrier's mass is the harmonic mean over directions.", "The distance to the next band is the least at one k-point, among the states within 0.1 eV of the edge.", "A density-of-states mass gives the effective density of states at 300 K, and can lie under the conductivity mass where a band isn't parabolic.", "Values are capped at 50 mₑ. A heavier mass is only rough, and the interpolation's noise can make it far too light.", "Coordinates of k are in the reciprocal axes of the conventional cell.", "The remaining notes are on the crystal's structure and ground state.", "In a crystal of molecules, the gap in r²SCAN+rVV10 was typically 35 to 45% narrower than by G₀W₀ in our tests."], "structure": {"cell": {"a": 7.001, "b": 8.354, "c": 12.767, "alpha": 94.16, "beta": 102.3, "gamma": 100.81}, "sites": [["C", "2i", 0.0078, 0.3075, 0.4394], ["C", "2i", 0.0356, 0.1805, 0.6028], ["C", "2i", 0.0952, 0.409, 0.3631], ["C", "2i", 0.1276, 0.276, 0.5356], ["C", "2i", 0.1956, 0.7619, 0.5828], ["C", "2i", 0.1961, 0.8524, 0.0125], ["C", "2i", 0.2332, 0.9848, 0.954], ["C", "2i", 0.229, 0.8781, 0.1248], ["C", "2i", 0.2722, 0.858, 0.5114], ["C", "2i", 0.296, 0.0363, 0.1814], ["C", "2i", 0.3058, 0.1429, 0.0085], ["C", "2i", 0.338, 0.1674, 0.1207], ["C", "2i", 0.348, 0.343, 0.5659], ["H", "2i", -0.0214, 0.4327, 0.2982], ["H", "2i", 0.1239, 0.158, 0.679], ["H", "2i", 0.1875, 0.526, 0.4047], ["H", "2i", 0.1921, 0.3448, 0.3268], ["H", "2i", 0.2957, 0.7419, 0.6557], ["H", "2i", 0.2558, 0.9822, 0.3282], ["H", "2i", 0.3814, 0.4771, 0.581], ["H", "2i", 0.4194, 0.2953, 0.6382], ["H", "2i", 0.4303, 0.9121, 0.5296], ["H", "2i", 0.4172, 0.3113, 0.5002], ["O", "2i", 0.3275, 0.0683, 0.2877], ["N", "2i", 0.1598, 0.8865, 0.419], ["Cl", "2i", 0.11, 0.6584, 0.9465], ["Cl", "2i", 0.1931, 0.9516, 0.8161], ["Cl", "2i", 0.1936, 0.7134, 0.1967], ["Cl", "2i", 0.3537, 0.3061, 0.9375], ["Cl", "2i", 0.4337, 0.3611, 0.1883]], "relaxed_in": "r²SCAN+rVV10", "starting_structure": "a measured one from the Crystallography Open Database"}, "values": {"electron_mass_mₑ": 5.2, "electron_masses_by_direction_mₑ": {"at 5° from b": 2.4, "at 6° from a": 6.0, "normal to the ab plane": "over 50"}, "electron_density_of_states_mass_mₑ": 4.9, "effective_density_of_conduction_states_at_300_K_per_cm3": 2.7e+20, "conduction_bottom_at": "Γ", "distance_to_the_next_conduction_band_eV": 0.06, "hole_mass_mₑ": 22, "hole_masses_by_direction_mₑ": {"at 2° from b": 8.8, "at 6° from c": 46, "normal to the bc plane": "over 50"}, "hole_density_of_states_mass_mₑ": 11, "effective_density_of_valence_states_at_300_K_per_cm3": 8.7e+20, "valence_top_at": "zone-boundary point k = (0, 0, 0.5)", "distance_to_the_next_valence_band_eV": 0.15}, "ground_state": {"method": "r²SCAN+rVV10", "program": "dft", "energy_above_hull_meV_per_atom": 269, "magnetic_order": "none"}, "notes_on_the_results": {"notes": ["The conduction band comes within 0.02 eV of its bottom at the zone-boundary point k = (0, 0, 0.5) too.", "Electrons, whose edge lies at Γ: 2.43 mₑ at 5° from b, 6.00 at 6° from a and 420 normal to the ab plane, with a harmonic mean of 5.17. Their band comes within 0.02 eV of that edge at the zone-boundary point k = (0, 0, 0.5), where the gap counts as direct. Their density-of-states mass, with all bands and valleys, is 4.90 mₑ. At the edge's own wavevector, the next band lies 0.16 eV higher. Among the states within 0.1 eV of the edge, that vertical distance falls to about 0.06 eV.", "Holes, whose edge lies at the zone-boundary point k = (0, 0, 0.5): 8.85 mₑ at 2° from b, 45.8 at 6° from c and 420 normal to the bc plane, with a harmonic mean of 21.9. Their density-of-states mass, with all bands and valleys, is 10.7 mₑ. At the edge's own wavevector, the next band lies 0.19 eV lower. Among the states within 0.1 eV of the edge, that vertical distance falls to about 0.15 eV."], "on_the_method": {"known_error": "We have no test on crystals of molecules or on bands as narrow as its electrons' and holes', whose masses depend strongly on the functional, and whose real carriers often hop as small polarons."}}, "run_times": {"this_property": ["r²SCAN+rVV10 single point with band energies, 6 runs (60 atoms, 18 k-points): from 12 s (bands at 20 k-points) to 77 s (bands at 320 k-points) on 16 vCPUs, summing to 3.1 min.", "BoltzTraP2, band interpolation and Boltzmann transport (60 atoms, 9 bands, 324 irreducible k-points): 6 s on 4 vCPUs (AMD EPYC).", "Together these used 50 vCPU-minutes."]}}